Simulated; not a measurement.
{"formula": "BaNiRuO6", "space_group": "C2", "property": "dielectric response", "method": {"name": "r²SCAN+U (U = 2.4 eV on Ni) finite displacements for the vibrations and the Born charges, by forces and Berry phases, and HSE06 perturbation theory for the electronic permittivity, at 0 K, in its magnetic order", "program": "dft", "known_error": "In our tests of this method on magnetic insulators in which HSE06 gave a value, most of them with a U, the electronic permittivity was typically 5% from the measured one (12 crystals, whose mean errors reached 10%), and the static one typically 7% (15, many measured at room temperature, whose mean errors reached 21%), but no tested crystal had a moment on a 4d or 5d metal."}, "notes": ["Perturbation theory here doesn't take r²SCAN with spin, so the electronic permittivity is HSE06's, on the same structure.", "The indices and the reflectance, at normal incidence, hold well below the gap and above the vibrations, and the polarisability is by Clausius and Mossotti's relation. A single permittivity is a mean over directions, and the single index and the reflectance follow from the mean electronic permittivity. The principal indices are listed lowest first, and the birefringence is their spread.", "Tensors have x along a and y in the plane of a and b, and a Born tensor is that of the atom at its site's listed position, with a row for each direction of the field. An element's sites are numbered in the structure's order.", "The listed frequencies are harmonic, at Γ and transverse, with each degenerate set given once, and a negative one is imaginary. Stability away from Γ wasn't calculated.", "The remaining notes are on the crystal's structure and ground state.", "r²SCAN+U can choose the wrong magnetic order, or give one to a crystal that really has none."], "caution": "Some of these results are doubtful; see the notes after them.", "values": {"static_permittivity": null, "electronic_permittivity": 6.51, "ionic_permittivity": null, "refractive_index": 2.55, "principal_refractive_indices": [2.004, 2.612, 2.945], "birefringence": 0.941, "reflectance_below_the_gap": 0.191, "electronic_polarisability_Å3_per_formula_unit": 19.7, "static_permittivity_tensor": null, "electronic_permittivity_tensor": [[8.67, 0, 0.19], [0, 6.83, 0], [0.19, 0, 4.02]], "born_charges_e": [{"site": "Ba", "mean": 3.04, "tensor": [[2.58, 0, 0.17], [0, 2.64, 0], [0.04, 0, 3.92]]}, {"site": "Ni", "mean": 2.74, "tensor": [[3.88, 0, -0.25], [0, 3.75, 0], [0.26, 0, 0.58]]}, {"site": "Ru", "mean": 6.4, "tensor": [[8.62, 0, 0.45], [0, 6.58, 0], [0.26, 0, 4.0]]}, {"site": "O1", "mean": -1.93, "tensor": [[-1.03, 1.11, 0.31], [0.6, -3.26, -1.09], [0.57, -0.52, -1.51]]}, {"site": "O2", "mean": -1.88, "tensor": [[-2.57, -1.28, 0.49], [-0.6, -1.72, 0.96], [-0.11, 0.66, -1.35]]}, {"site": "O3", "mean": -2.27, "tensor": [[-3.94, 0.76, -0.99], [0.76, -1.5, 0.23], [-0.74, -0.17, -1.39]]}], "infrared_active_frequencies_cm-1": [-82, 86, 92, 106, 190, 197, 219, 226, 236, 308, 327, 350, 376, 425, 465, 480, 497, 525, 577, 596, 632, 649, 654, 728], "permittivity_that_each_adds": null, "other_optical_frequencies_cm-1": [], "highest_polar_longitudinal_frequency_cm-1": 746}, "structure": {"cell": {"a": 5.057, "b": 9.005, "c": 5.593, "beta": 91.35}, "sites": [["Ba", "2a", 0, 0, 0], ["Ni", "2b", 0, 0.3343, 0.5], ["Ru", "2b", 0, 0.6676, 0.5], ["O", "4c", 0.099, 0.5127, 0.3059], ["O", "4c", 0.201, 0.8077, 0.3139], ["O", "4c", 0.2096, 0.207, 0.3013]], "relaxed_in": "r²SCAN+U (U = 2.4 eV on Ni)", "starting_structure": "a calculated one from the Alexandria database"}, "ground_state": {"method": "r²SCAN+U", "program": "dft", "energy_above_hull_meV_per_atom": 85, "magnetic_order": "antiferromagnetic"}, "notes_on_the_results": {"notes": ["The static permittivity is too unsure to count as a result. A vibration at Γ is imaginary, at 82i cm⁻¹, so in r²SCAN+U the crystal would distort, unless zero-point motion or heat holds it. The ions' response holds only at a minimum. Moving the atoms along the vibration at 82i cm⁻¹ would lower the space group to P1. From the electrons and the real vibrations alone, the static permittivity would be 15.5 along b, and from 10.5 to 20.9 in the plane of a and c, with a mean of 15.7. That leaves out a polar vibration that came out imaginary or at zero, so a real crystal's value may be far higher for a field along that vibration's dipole.", "The lowest optical vibration's kinetic energy is 88% O and 11% Ba, and the highest one's 100% O.", "By site, the lowest vibration's kinetic energy is 41% O1, 34% O3, 13% O2 and 11% Ba.", "Where the gap without exact exchange is narrow or closed, as it is here, HSE06's electronic permittivity can be far off.", "Whether it has a gap depends on its magnetic state, since it is a metal in at least one other that was tried.", "For comparison, the crystal was relaxed again and calculated wholly in PBEsol, with a U of 6.2 eV on Ni and 3.5 eV on Ru. Its volume there is 1.1% smaller. Its gap on the k-mesh is then 0.39 eV. That gives a mean electronic permittivity of 10.08 and no firm static one, with the lowest vibration at 67i cm⁻¹. That relaxation, and any run in PBEsol with phonons or Berry phases, count in this record's times, but not in its values.", "The remaining notes are on the crystal's structure and ground state.", "The crystal has moments on Ru, which has no U, and in our tests on such compounds the gap in r²SCAN+U was typically a third of HSE06's.", "The ground state leaves out spin–orbit coupling, which is strong on Ru, and can change or remove the moments, and with them the order and any gap."]}, "run_times": {"this_property": ["r²SCAN+U finite-difference Γ-point phonons with their ground state (18 atoms, 144 k-points, spin-polarised): 20 min on 16 vCPUs (Intel Xeon).", "r²SCAN+U single point with Berry-phase polarisation, 28 runs (18 atoms, 200 k-points, spin-polarised): 17 s to 2.5 min each on 16 vCPUs, summing to 32 min.", "HSE06 single point (18 atoms, 36 k-points, spin-polarised): 4.9 min on 16 vCPUs (AMD EPYC).", "HSE06 DFPT permittivity and Born charges with their ground state (18 atoms, 36 k-points, further k-points of its own for the field's response, spin-polarised): 20 min on 32 vCPUs (Intel Xeon).", "PBEsol+U single point, 4 runs (18 atoms, spin-polarised): from 11 s (24 k-points, light settings) to 20 s (36 k-points) on 4 vCPUs (AMD EPYC), summing to 59 s.", "PBEsol+U single point, 2 runs (18 atoms, spin-polarised): 16 s (144 k-points) and 19 s (192 k-points) on 16 vCPUs (AMD EPYC).", "PBEsol+U search for the lowest filling of the orbitals, 2 runs (18 atoms, 12 k-points, spin-polarised, light settings): 8 to 26 s each on 4 vCPUs (AMD EPYC).", "PBEsol+U relaxation (18 atoms, 80 k-points, spin-polarised, 9 steps): 24 s on 16 vCPUs (AMD EPYC).", "PBEsol+U single point with band energies, 2 runs (18 atoms, 144 k-points, spin-polarised): 23 s (bands at 43 k-points) and 60 s (bands at 161 k-points) on 16 vCPUs (AMD EPYC).", "PBEsol+U DFPT Γ-point phonons, permittivity and Born charges with their ground state (18 atoms, 144 k-points, further k-points of its own for the field's response, spin-polarised): 8.8 min on 16 vCPUs (Intel Xeon).", "Together these used 29 vCPU-hours."]}}